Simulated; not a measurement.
{"formula": "Cd2PbAs2", "space_group": "P-3m1", "property": "orbital make-up of the electronic states", "method": {"name": "r²SCAN+rVV10, with Löwdin's projections of the states", "program": "our DFT code", "known_error": "In our tests on 61 crystals, our DFT code and VASP agreed within 0.05 eV on a centre and 1 point on a share nine times in ten, but another choice of orbitals often changes a share by 10 to 60% of itself, and typically moves a centre by 0.1 eV, or by 0.3 for an early metal's d and 0.7 for a metal's p."}, "notes": ["Our DFT code projects the states on free atoms' orbitals, made orthogonal by Löwdin's method, and our own script averages over energy, so counts and shares are approximate.", "A shell's centre is the mean energy of the middle 80% of its filled states, over all its element's atoms, and its marks are the means around their 10% and 90% points. Its count includes its share of the bonds, so a formally empty shell has one too.", "In our tests against measurement (in arXiv:1505.05245 and arXiv:2007.11150), r²SCAN put the d states of Zn and Cd 1.6 to 3.2 eV too high.", "Energies are from the Fermi level, and states are counted down to −17 eV. A shell may have gaps between its marks, so its centre is a mean and needn't be a level. Weight in a distant band can pull a mark far out, and the centre too.", "Densities of states are of both spins, and are converged to about 5%, except beside narrow peaks and in dips. Those at the Fermi level are averaged over about 0.1 eV, so beside a steep edge they take in its tail.", "The rest of the states lies in shells that aren't named, such as most elements' outer s, or in no orbital, as between the atoms. Most metals' empty p shells aren't projected on, so their neighbours' counts and shares take in part of that weight.", "These states are calculated without spin–orbit coupling, which would split Pb 6p."], "caution": "The crystal's structure or ground state is in some doubt; see the notes after the results.", "values": {"filled_shells": {"Cd 4d": {"electrons_per_atom": 10.0, "centre_eV": -9.15, "lower_mark_eV": -9.6, "upper_mark_eV": -8.6}, "Pb 6s": {"electrons_per_atom": 1.9, "centre_eV": -7.98, "lower_mark_eV": -10.8, "upper_mark_eV": -2.4}, "Pb 6p": {"electrons_per_atom": 1.8, "centre_eV": null, "lower_mark_eV": null, "upper_mark_eV": -1.5}, "As 4s": {"electrons_per_atom": 1.8, "centre_eV": -10.84, "lower_mark_eV": -12.1, "upper_mark_eV": -6.1}, "As 4p": {"electrons_per_atom": 4.3, "centre_eV": -2.66, "lower_mark_eV": -6.4, "upper_mark_eV": -0.9}}, "states_at_the_fermi_level_per_eV_per_atom": 0.009, "mean_states_per_eV_per_atom_in_ranges_from_the_fermi_level": {"−1.5 to 0 eV": 0.38, "−0.3 to 0 eV": null, "0 to 0.3 eV": 0.005, "0 to 1.5 eV": 0.26}, "shares_at_the_fermi_level_percent": {"As 4p": 66, "Pb 6s": 11, "Pb 6p": 5, "As 4s": 4, "Cd 4d": 2, "the rest": 12}, "states_at_the_fermi_level_per_eV_per_atom_of_its_element": {"Cd 4d": 0.0, "Pb 6s": 0.005, "Pb 6p": 0.002, "As 4s": 0.001, "As 4p": 0.014}}, "structure": {"cell": {"a": 4.449, "c": 7.285}, "sites": [["Cd", "2d", "1/3", "2/3", 0.3676], ["Pb", "1a", 0, 0, 0], ["As", "2d", "1/3", "2/3", 0.7568]], "relaxed_in": "r²SCAN+rVV10", "starting_structure": "a guess, made by putting other elements into another crystal's structure, and relaxing or resizing it with learned potentials"}, "ground_state": {"method": "r²SCAN+rVV10", "program": "our DFT code", "energy_above_hull_meV_per_atom": 0, "magnetic_order": "none"}, "notes_on_the_results": {"notes": ["Part of Pb 6p lies far down, among the s bands, which pull its lower mark down to −11.2 eV, and can pull its centre too, which comes out at −4.24 eV, so neither is given as a value.", "No value is given for the mean density of states from −0.3 to 0 eV, since the k-mesh may be too coarse for it.", "Within 1.5 eV of the Fermi level the density of states, per eV and atom and averaged over about 0.1 eV, is highest (0.72) at −1.15 eV. Within 1.5 eV of the Fermi level it is lowest (0.003) at +0.05 eV.", "The remaining notes are on the crystal's structure and ground state.", "The ground state's bands, in r²SCAN+rVV10, touch or overlap only slightly, and that functional can close a real gap."]}, "run_times": {"this_property": ["Our DFT code, r²SCAN+rVV10 single point with density of states (5 atoms, 405 k-points, 2,601-point k-mesh for the density of states): 8 s on 16 vCPUs (Intel Xeon)."]}}